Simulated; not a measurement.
{"formula": "Sr2CuSbS5", "space_group": "Cmc2_1", "property": "spin–orbit splittings at the band edges", "method": {"name": "r²SCAN with spin–orbit coupling", "program": "dft", "known_error": "In our tests on 11 semiconductors with no atom heavier than tellurium, r²SCAN's split-off energies were typically 5% under the measured ones (in Carrier and Wei, arXiv:cond-mat/0403409), while its gaps are usually too narrow, and its spin splittings have had only one test against measurement (Sakano et al., arXiv:1205.3005)."}, "notes": ["The bands, and so the gap, were made self-consistent with spin–orbit coupling, with no atom moved.", "Coordinates of k are in the reciprocal axes of the conventional cell.", "The remaining notes are on the crystal's structure and ground state.", "r²SCAN puts Cu's and Ag's filled d levels too high, so such a compound's gap is typically 0.6 to 1.1 eV too narrow, and can close."], "structure": {"cell": {"a": 4.002, "b": 18.29, "c": 11.365}, "sites": [["Sr", "4a", 0, 0.1135, 0], ["Sr", "4a", 0, 0.1138, 0.408], ["Cu", "4a", 0, 0.4466, 0.143], ["Sb", "4a", 0, 0.2232, 0.7081], ["S", "4a", 0, 0.0825, 0.7072], ["S", "4a", 0, 0.279, 0.0551], ["S", "4a", 0, 0.2795, 0.3595], ["S", "4a", 0, 0.3594, 0.7054], ["S", "4a", 0, 0.4988, 0.9651]], "relaxed_in": "r²SCAN", "starting_structure": "a calculated one from the Alexandria database"}, "values": {"r²SCAN_gap_without_the_coupling_eV": 0.14, "r²SCAN_gap_with_the_coupling_eV": 0.13, "valence_top_at": "Γ", "conduction_bottom_at": "near k = (0.14, 0.03, 0)", "valence_spin_splitting_meV": 0, "valence_spin_splitting_coefficient_α_eV_Å": "under 0.05", "conduction_spin_splitting_meV": 20}, "ground_state": {"method": "r²SCAN", "program": "dft", "energy_above_hull_meV_per_atom": 88, "magnetic_order": "none"}, "notes_on_the_results": {"notes": ["Without the coupling, the valence edge at Γ has three levels within 234 meV. With it, the second pair of levels there lies 201 meV lower than the first, and the third 256 meV lower. The closest fit to one threefold level has a split-off energy of 72 meV. That doesn't count as a value, since unrelated levels can fit an energy so far under their spread by chance.", "Without the coupling, the conduction edge isn't a threefold level that lies clear of the other bands, so it gets no split-off energy.", "Spins at the valence edge: the band's two branches lie within 1 meV of each other. Near Γ they have no splitting that is linear in k, or one with a coefficient under 0.05 eV Å. The fit gives about 0.041, which is too small to be resolved here.", "Spins at the conduction edge: the band's two branches lie 20 meV apart, with their spins along [1 −3 0]. The edge is a valley away from the k-points at which time reversal makes them meet, so it has no linear coefficient. Of such points the band comes nearest to the edge at the zone-boundary point k = (0, 1, 0), 120 meV higher, near which its branches part by 2αk, with α of 0.10 eV Å along [1 0 0], 0.07 along [0 1 0], and next to nothing at right angles to both."]}, "run_times": {"this_property": ["r²SCAN+SOC single point with band energies (18 atoms, 40 k-points, with a search for the band edges over many further k-points): 1.8 min on 16 vCPUs (AMD EPYC)."]}}